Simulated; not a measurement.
{"title": "Cl* + H* → HCl(g), at neighbouring atoms of two dimers in one row (Si–Cl and Si–H) on Si₀.₂₅Ge₀.₇₅(001)-2×1", "sort": "recombinative desorption", "process": "epitaxy on Si₀.₂₅Ge₀.₇₅ from the vapour, or its doping, pretreatment or contamination", "equation": "Cl* + H* → HCl(g)", "surface": "Si₀.₂₅Ge₀.₇₅(001)-2×1: rows of dimers, eight to a cell. It is clean but for the reacting site. The site is neighbouring atoms of two dimers in one row (Si and Si), of which the first bears Cl and the second H. In the equation, * marks a group on the surface.", "series": [{"series": "recombinative desorption, as the crystal changes (reaction: Cl* + H* → HCl(g); face: (001)-2×1; cover of the other sites: none; site: neighbouring atoms of two dimers in one row)", "what_changes": "the crystal", "here": "Si₀.₂₅Ge₀.₇₅, at neighbouring atoms of two dimers in one row (Si–Cl and Si–H)"}, {"series": "recombinative desorption, as the reaction changes (crystal: Si₀.₂₅Ge₀.₇₅; face: (001)-2×1; cover of the other sites: none; site: neighbouring atoms of two dimers in one row)", "what_changes": "the reaction", "here": "Cl* + H* → HCl(g), at neighbouring atoms of two dimers in one row (Si–Cl and Si–H)"}, {"series": "recombinative desorption, as the site changes (reaction: Cl* + H* → HCl(g); crystal: Si₀.₂₅Ge₀.₇₅; face: (001)-2×1; cover of the other sites: none)", "what_changes": "the site", "here": "at neighbouring atoms of two dimers in one row (Si–Cl and Si–H)"}, {"series": "recombinative desorption, as the cover of the other sites changes (reaction: Cl* + H* → HCl(g); crystal: Si₀.₂₅Ge₀.₇₅; face: (001)-2×1; at neighbouring atoms of two dimers in one row (Si–Cl and Si–H))", "what_changes": "the cover of the other sites", "here": "none"}, {"series": "recombinative desorption, as the strain changes (reaction: Cl* + H* → HCl(g); crystal: Si₀.₂₅Ge₀.₇₅; face: (001)-2×1; cover of the other sites: none; at neighbouring atoms of two dimers in one row (Si–Cl and Si–H))", "what_changes": "the strain", "here": "none"}], "method": {"slab": "The slab has 7 atomic layers, and was built at the weighted mean of the r²SCAN+rVV10 lattice constants of Si and Ge. Its atoms are in one fixed random arrangement, apart from the site's, and other arrangements would give other values. Its lowest two layers are held, as is the underside's ending of H. The top's reconstruction and cover were chosen, and weren't tested against others. For this record DFT relaxed all but the 64 held atoms of the slab's 146 (Ge₈₄Si₂₈H₃₃Cl), in a periodic cell of 15.84 by 15.84 Å at 90° (2.51 nm²) that is 25 Å high.", "dft": "Plane-wave PAW DFT in our DFT code, with a cutoff of 510 eV (around which the plane waves fade out), the single k-point (0.25, 0.25), Gaussian smearing of 0.02 eV and a dipole correction. Each gas is one molecule in a box, at the same cutoff. Structures were converged on r²SCAN+rVV10's own forces, to 0.03 eV/Å unless a doubt says otherwise, by our optimiser, in which a learned potential only chooses the next point. Each energy is then a single point with a search for lower electronic states, magnetic ones included. The values in HSE06-D3(BJ), rev-vdW-DF2 and RPBE are such single points on r²SCAN+rVV10's structures, and not those methods' own minima or saddles. RPBE has no dispersion term, so can put a state that dispersion binds, as it does a large adsorbed molecule, far too high.", "search": "Paths were searched with the potential PET-MAD (PET-MAD-S 1.6, learned from r²SCAN without spin), with D3(BJ) added. From 1 choice of reacting atoms it relaxed 95 poses with the bonds half made, tried to climb from 1 of them to saddles, and drove the bonds from 10 other starts, and found 11 paths, repeats included. One of the lowest paths was then tried in DFT. Each saddle has a negative curvature in DFT, and was followed down on both sides. A lower path, or another reaction altogether, may exist.", "zero_point_terms": "They are harmonic, from the vibrations of 9 atoms at and around the reacting bonds, with all the others held. Each is for r²SCAN+rVV10's own states, and needn't suit a method whose value is between others."}, "known_errors": ["This sort of step missed our check against measurements. Against 6 measured barriers to the desorption of H₂ from Si, Ge and diamond, and of HCl and HBr from Ge, with zero-point terms added and the lowest of our mechanisms for each, r²SCAN+rVV10 was off by 0.33 eV on average (15% of their mean size), and too high in 4. On the same structures the error was 0.34 eV (15%) in HSE06-D3(BJ), 0.43 eV (19%) in rev-vdW-DF2, 0.49 eV (21%) in RPBE. Of 8 differences over 0.3 eV between those cases, r²SCAN+rVV10 had the right sign in 8, and was off by 0.63 eV (39%) on average. Most of the references rest on desorption peaks with an assumed prefactor, and are uncertain by about 15%. The largest misses, on diamond, are each for one mechanism. ", "In 94 random steps of this kind, a second search with two to four times the tries found a path more than 0.1 eV lower, or one with no barrier, in 6, where barriers averaged 1.0 eV. Six slower ones hadn't ended, and neither search can find a mechanism that wasn't among its routes.", "On our structures, mostly of non-metals, VASP's single points repeated 133 of r²SCAN+rVV10's barriers to 0.008 eV on average (1% of their mean size), and 159 reaction energies to 0.012 eV (1%). A finer k-mesh moved such values by under 0.01 eV on average (under 1%), and by 0.17 eV at most.", "Energies are electronic ones, extrapolated to no smearing, with no zero-point, thermal or entropy terms and no spin–orbit coupling. They hold for this slab and coverage, and the slab's size wasn't varied for this case."], "doubts": ["Some of these results are doubtful; see the notes after them."], "reacting_bonds": {"site_and_mechanism": "the two groups join and leave", "bonds_to_form": ["Cl146–H145"], "bonds_to_break": ["Si15–H145"], "bonds_free_to_break_or_stay": ["Si11–Cl146"]}, "outcome": "One saddle was found on the path. The path's largest rise is from the surface before the step to the products apart.", "values": [{"quantity": "barrier", "definition": "The energy of the saddle less that of the surface before the step.", "eV": {"r²SCAN+rVV10": 2.39, "HSE06-D3(BJ)": 2.27, "rev-vdW-DF2": 2.16, "RPBE": 2.13}, "agreement": "The slab's 3 methods with dispersion span 0.23 eV, or 10% of r²SCAN+rVV10's value.", "zero_point_term_to_add_eV": {"r²SCAN+rVV10": -0.05}}, {"quantity": "reverse barrier", "definition": "The energy of the saddle less that of the path's end.", "eV": {"r²SCAN+rVV10": 0.03, "HSE06-D3(BJ)": 0.04, "rev-vdW-DF2": 0.04, "RPBE": 0.02}, "agreement": "The slab's 3 methods with dispersion span 0.01 eV.", "zero_point_term_to_add_eV": {"r²SCAN+rVV10": -0.01}}, {"quantity": "largest rise", "definition": "Each method's own largest rise from one state to a later one, between the reactants and the products, among the states that it calculated. In r²SCAN+rVV10 it's from the surface before the step to the products apart.", "eV": {"r²SCAN+rVV10": 2.7, "HSE06-D3(BJ)": 2.59, "rev-vdW-DF2": 2.41, "RPBE": 2.13}, "agreement": "The slab's 3 methods with dispersion span 0.29 eV, or 11% of r²SCAN+rVV10's value.", "zero_point_term_to_add_eV": {"r²SCAN+rVV10": -0.08}}, {"quantity": "reaction energy", "definition": "The energy of the products apart less that of the surface before the step. It's negative where the step releases energy. The surface after is the lowest of 3 relaxed forms.", "eV": {"r²SCAN+rVV10": 2.7, "HSE06-D3(BJ)": 2.59, "rev-vdW-DF2": 2.41, "RPBE": 2.08}, "agreement": "The slab's 3 methods with dispersion agree on the sign, and span 0.29 eV, or 11% of r²SCAN+rVV10's value. RPBE, without dispersion, has the same sign as r²SCAN+rVV10.", "zero_point_term_to_add_eV": {"r²SCAN+rVV10": -0.08}}, {"quantity": "reaction energy before anything leaves", "definition": "The energy of the path's end less that of the surface before the step.", "eV": {"r²SCAN+rVV10": 2.36, "HSE06-D3(BJ)": 2.23, "rev-vdW-DF2": 2.12, "RPBE": 2.12}, "agreement": "The slab's 3 methods with dispersion agree on the sign, and span 0.24 eV, or 10% of r²SCAN+rVV10's value. RPBE, without dispersion, has the same sign as r²SCAN+rVV10.", "zero_point_term_to_add_eV": {"r²SCAN+rVV10": -0.04}}, {"quantity": "desorption energy of what leaves", "definition": "The energy of the products apart less that of the path's end. It includes the surface's relaxation afterwards, and no barrier to it was searched for.", "eV": {"r²SCAN+rVV10": 0.34, "HSE06-D3(BJ)": 0.36, "rev-vdW-DF2": 0.29, "RPBE": -0.04}, "agreement": "The slab's 3 methods with dispersion agree on the sign, and span 0.07 eV, or 21% of r²SCAN+rVV10's value. RPBE, without dispersion, has the opposite sign to r²SCAN+rVV10.", "zero_point_term_to_add_eV": {"r²SCAN+rVV10": -0.04}}], "rate_constants": {"about": "log₁₀ of rates in s⁻¹ over one saddle at one site, by harmonic transition-state theory. Each takes its method's energies, and r²SCAN+rVV10's quantum vibrations of the atoms that the zero-point terms cover, with those under 50 cm⁻¹ raised to that. The spread is that of the methods with dispersion. It isn't the whole error, since tunnelling, other paths, anharmonic motion and the other atoms' entropy are left out. None is given where a barrier is too low for the theory, or from a molecule that the method binds by under 3kT. They haven't been checked against measurements, and aren't rates of growth or etching.", "tables": [{"of": "From the surface before the step over the saddle. The products lie above this saddle, so the whole step can be far slower.", "rates": [{"celsius": 300, "log10_per_second": {"r²SCAN+rVV10": -6.5, "HSE06-D3(BJ)": -5.4, "rev-vdW-DF2": -4.5, "RPBE": -4.3}, "spread_in_decades": 2.0}, {"celsius": 400, "log10_per_second": {"r²SCAN+rVV10": -3.4, "HSE06-D3(BJ)": -2.5, "rev-vdW-DF2": -1.6, "RPBE": -1.5}, "spread_in_decades": 1.8}, {"celsius": 500, "log10_per_second": {"r²SCAN+rVV10": -1.0, "HSE06-D3(BJ)": -0.2, "rev-vdW-DF2": 0.5, "RPBE": 0.6}, "spread_in_decades": 1.5}]}]}, "notes": ["HSE06-D3(BJ)'s values are less sure, since the program warned of the surface before the step, the saddle and the path's end (dispersion reference change)."], "states": {"about": "All of these are r²SCAN+rVV10's, unless a key names another method. An atom's number is its place in the cell, and a bonded neighbour is any atom within about 1.3 times the sum of the covalent radii, which at a saddle can be a mere contact. Energies count from the surface before the step, with any arriving gas far away. An imaginary wavenumber is from DFT's curvature along a direction that the optimiser's model gave, so its size is a lower limit. Stiff vibrations are the harmonic ones above 1300 cm⁻¹, of the atoms around the reacting bonds alone. Bader's charges are left out where their basins were doubtful, and on a slab with covalent bonds between like atoms, where their signs can mislead. Löwdin's are on another scale, and are too positive by the electrons that their orbitals miss, as their mean shows. A slab's gap and edges are those of the whole thin slab at its k-points, surface states and underside included, so they aren't the material's own. Those points omit Γ, so they can overstate even the slab's gap, and serve only to compare states. Where a molecule has no bound empty level, its LUMO is a state of its box. The dipole is the whole cell's, and is positive where its positive end is on top.", "in_order": [{"state": "the surface before the step", "is": "a minimum", "energy_eV": 0.0, "lengths_Å": {"Cl146–H145": 4.02, "Si15–H145": 1.49, "Si11–Cl146": 2.09}, "stiff_vibrations_per_cm": [2171], "bonded_neighbours_Å": {"Si11": "Cl146 2.09, Ge23 2.42, Ge27 2.42, Ge12 2.52", "Si15": "H145 1.49, Si31 2.36, Ge27 2.41, Ge16 2.45", "H145": "Si15 1.49", "Cl146": "Si11 2.09"}, "loewdin_charges_e": {"Si11": 0.41, "Si15": 0.21, "H145": -0.03, "Cl146": -0.25, "mean of all atoms": 0.03}, "gap_eV": {"r²SCAN+rVV10": 0.7, "HSE06-D3(BJ)": 1.04}, "band_edges_from_the_vacuum_eV": {"r²SCAN+rVV10": {"highest_filled": -5.27, "lowest_empty": -4.57}, "HSE06-D3(BJ)": {"highest_filled": -5.38, "lowest_empty": -4.34}}, "dipole_e_Å": -0.27}, {"state": "the path's start", "is": "a minimum", "energy_eV": 0.0, "lengths_Å": {"Cl146–H145": 4.01, "Si15–H145": 1.49, "Si11–Cl146": 2.09}}, {"state": "the saddle", "is": "a saddle", "energy_eV": 2.39, "lengths_Å": {"Cl146–H145": 1.29, "Si15–H145": 3.77, "Si11–Cl146": 2.76}, "angles_deg": {"Si15–H145–Cl146": 108, "Si11–Cl146–H145": 94}, "imaginary_wavenumber_per_cm": 201, "stiff_vibrations_per_cm": [2882], "bonded_neighbours_Å": {"Si11": "Ge23 2.39, Ge27 2.41, Ge12 2.48", "Si15": "Ge16 2.40, Ge27 2.46, Si31 2.40", "H145": "Cl146 1.29", "Cl146": "H145 1.29"}, "loewdin_charges_e": {"Si11": 0.28, "Si15": -0.13, "H145": 0.29, "Cl146": -0.03, "mean of all atoms": 0.03}, "gap_eV": {"r²SCAN+rVV10": 0.71, "HSE06-D3(BJ)": 1.06}, "dipole_e_Å": -0.01}, {"state": "the path's end", "is": "a minimum", "energy_eV": 2.36, "lengths_Å": {"Cl146–H145": 1.3, "Si15–H145": 4.78, "Si11–Cl146": 2.75}, "stiff_vibrations_per_cm": [2691], "bonded_neighbours_Å": {"Si11": "Ge23 2.39, Ge27 2.40, Ge12 2.50", "Si15": "Ge16 2.39, Ge27 2.46, Si31 2.40", "H145": "Cl146 1.30", "Cl146": "H145 1.30"}, "loewdin_charges_e": {"Si11": 0.29, "Si15": -0.1, "H145": 0.27, "Cl146": -0.04, "mean of all atoms": 0.03}, "gap_eV": {"r²SCAN+rVV10": 0.69, "HSE06-D3(BJ)": 1.04}, "dipole_e_Å": -0.07}, {"state": "the surface after the step", "is": "a minimum", "bonded_neighbours_Å": {"Si11": "Ge23 2.38, Ge27 2.40, Ge12 2.45", "Si15": "Ge16 2.40, Ge27 2.46, Si31 2.41"}, "loewdin_charges_e": {"Si11": 0.28, "Si15": -0.09, "mean of all atoms": 0.03}, "gap_eV": {"r²SCAN+rVV10": 0.68, "HSE06-D3(BJ)": 1.04}, "band_edges_from_the_vacuum_eV": {"r²SCAN+rVV10": {"highest_filled": -5.2, "lowest_empty": -4.52}, "HSE06-D3(BJ)": {"highest_filled": -5.31, "lowest_empty": -4.27}}, "dipole_e_Å": -0.18}, {"state": "the leaving gas", "is": "a molecule of HCl", "lengths_Å": {"Cl146–H145": 1.28}, "stiff_vibrations_per_cm": [2972], "bonded_neighbours_Å": {"H145": "Cl146 1.28", "Cl146": "H145 1.28"}, "loewdin_charges_e": {"H145": 0.28, "Cl146": -0.19, "mean of all atoms": 0.05}, "homo_lumo_gap_eV": {"r²SCAN+rVV10": 7.77, "HSE06-D3(BJ)": 8.29}}]}, "structures": {"about": "Positions in Å of the reacting groups and the atoms that hold them, with the vacuum along +z. The slab is periodic in its plane, so two bonded atoms may be printed a cell apart. The minima and saddles are r²SCAN+rVV10's.", "the path's start": "Si11 8.74 7.96 15.27; Ge12 11.22 7.96 15.72; Si15 8.65 11.95 15.13; Ge16 11.07 11.89 14.78; Ge23 8.06 5.93 14.15; Ge27 8.04 9.90 14.01; Si31 8.04 13.88 13.91; H145 8.31 11.99 16.58; Cl146 7.80 8.06 17.14", "the saddle": "Si11 8.89 7.95 14.92; Ge12 11.24 7.96 15.72; Si15 8.55 11.94 15.46; Ge16 10.85 11.91 14.79; Ge23 8.04 5.86 14.13; Ge27 8.07 10.02 14.00; Si31 8.07 13.77 13.98; H145 6.75 8.97 16.94; Cl146 7.63 8.13 17.37", "the path's end": "Si11 8.83 7.95 14.92; Ge12 11.19 7.97 15.74; Si15 8.55 11.94 15.46; Ge16 10.85 11.92 14.78; Ge23 8.03 5.85 14.10; Ge27 8.06 10.03 14.00; Si31 8.08 13.78 13.98; H145 6.14 8.01 16.69; Cl146 7.32 8.05 17.22"}, "notes_on_the_results": {"doubts": ["At the saddle none of the step's own bonds is clearly forming or breaking: each is either well beyond a bond's length or little changed by the unstable mode, in which H145 moves most. So it's either a very loose saddle or that of another motion on the way, such as a group's turning. Values that rest on it are this path's, and a better path may lie lower."]}, "run_times": ["relaxations with the learned potential PET-MAD and D3(BJ) (146 atoms): 94 s on 8 vCPUs (AMD EPYC).", "r²SCAN+rVV10 relaxation in our DFT code, with the learned potential PET-MAD choosing the steps, 8 runs (144 to 148 atoms): 79 to 956 s each on 16 vCPUs (AMD EPYC, Intel Xeon).", "r²SCAN+rVV10 single point in our DFT code, with a search for lower electronic states, 10 runs (144 to 146 atoms): 322 to 687 s each on 16 vCPUs (AMD EPYC, Intel Xeon).", "search for the step's paths with the learned potential PET-MAD and D3(BJ) (146 atoms): 1,703 s on 16 vCPUs (AMD EPYC).", "r²SCAN+rVV10 search for saddles and their ends in our DFT code, with the learned potential PET-MAD choosing the steps (146 atoms): 2,283 s on 16 vCPUs (AMD EPYC).", "r²SCAN+rVV10 relaxation of a molecule in our DFT code, with the learned potential PET-MAD choosing the steps (2 atoms): 30 s on 8 vCPUs (Intel Xeon).", "r²SCAN+rVV10 single point of a molecule in our DFT code, with a search for lower electronic states (2 atoms): 33 s on 8 vCPUs (Intel Xeon).", "rev-vdW-DF2 single point of a molecule in our DFT code, with a search for lower electronic states (2 atoms): 23 s on 8 vCPUs (AMD EPYC).", "RPBE single point of a molecule in our DFT code, with a search for lower electronic states (2 atoms): 13 s on 8 vCPUs (AMD EPYC).", "HSE06-D3(BJ) single point of a molecule in our DFT code, with a search for lower electronic states (2 atoms): 26 s on 8 vCPUs (Intel Xeon).", "rev-vdW-DF2 single point in our DFT code, with a search for lower electronic states (146 atoms): 208 s on 16 vCPUs (AMD EPYC).", "RPBE single point in our DFT code, with a search for lower electronic states (146 atoms): 184 s on 16 vCPUs (AMD EPYC).", "HSE06-D3(BJ) single point in our DFT code, with a search for lower electronic states (146 atoms): 32 s on one H200.", "rev-vdW-DF2 single points on 3 structures in our DFT code, with a search for lower electronic states (146 atoms): 546 s on 16 vCPUs (AMD EPYC).", "RPBE single points on 3 structures in our DFT code, with a search for lower electronic states (146 atoms): 509 s on 16 vCPUs (AMD EPYC).", "HSE06-D3(BJ) single points on 3 structures in our DFT code, with a search for lower electronic states (146 atoms): 103 s on one H200.", "r²SCAN+rVV10 force constants by finite differences in our DFT code, 4 runs (144 to 146 atoms): 1,084 to 2,039 s each on 16 vCPUs (AMD EPYC).", "r²SCAN+rVV10 force constants by finite differences in our DFT code (2 atoms): 46 s on 8 vCPUs (AMD EPYC)."]}